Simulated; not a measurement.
{"formula": "KNa2ZnF5", "space_group": "Immm", "property": "effective masses", "method": {"name": "r²SCAN without spin–orbit coupling or phonons, as the bare bands' conductivity masses, averaged over each edge's carriers at 300 K", "program": "The DFT code and BoltzTraP2 26.3.1", "known_error": "In our tests against HSE06 with spin–orbit coupling, r²SCAN's mean masses were 8% off for the electrons of 12 semiconductors and 13% off for the holes of nine, which were mostly too light."}, "notes": ["A carrier's mass is the harmonic mean over directions.", "The distance to the next band is the least at one k-point, among the states within 0.1 eV of the edge.", "Values are capped at 50 mₑ. A heavier mass is only rough, and the interpolation's noise can make it far too light.", "Coordinates of k are in the reciprocal axes of the conventional cell.", "The remaining notes are on the crystal's structure and ground state.", "The gap of a halide in r²SCAN is typically 25 to 35% too narrow, by our tests."], "structure": {"cell": {"a": 3.925, "b": 5.753, "c": 10.922}, "sites": [["K", "2a", 0, 0, 0], ["Na", "4j", 0.5, 0, 0.2868], ["Zn", "2c", 0.5, 0.5, 0], ["F", "2d", 0.5, 0, 0.5], ["F", "8l", 0, 0.2388, 0.3639]], "relaxed_in": "r²SCAN", "starting_structure": "a calculated one from the Alexandria database"}, "values": {"electron_mass_mₑ": 0.55, "electron_masses_by_direction_mₑ": {"along a": 0.54, "along c": 0.54, "along b": 0.58}, "electron_density_of_states_mass_mₑ": 0.55, "effective_density_of_conduction_states_at_300_K_per_cm3": 1e+19, "conduction_bottom_at": "Γ", "distance_to_the_next_conduction_band_eV": 3.7, "hole_mass_mₑ": 2.2, "hole_masses_by_direction_mₑ": {"along a": 0.8, "along b": 8.6, "along c": "over 50"}, "hole_density_of_states_mass_mₑ": 7.0, "effective_density_of_valence_states_at_300_K_per_cm3": 4.7e+20, "valence_top_at": "zone-boundary point k = (0.5, 0.5, 0)", "distance_to_the_next_valence_band_eV": 0.2}, "ground_state": {"method": "r²SCAN", "program": "dft", "energy_above_hull_meV_per_atom": 44, "magnetic_order": "none"}, "notes_on_the_results": {"notes": ["Holes, whose edge lies at the zone-boundary point k = (0.5, 0.5, 0): 0.80 mₑ along a, 8.58 along b and 620 along c, with a harmonic mean of 2.19. Their density-of-states mass, with all bands and valleys, is 7.03 mₑ. At the edge's own wavevector, the next band lies 0.51 eV lower. Among the states within 0.1 eV of the edge, that vertical distance falls to about 0.20 eV."]}, "run_times": {"this_property": ["r²SCAN single point with band energies, 2 runs (9 atoms, 80 k-points): 4 s (bands at 1 k-point) and 5 s (bands at 77 k-points) on 4 vCPUs (AMD EPYC).", "r²SCAN single point with band energies, 4 runs (9 atoms, 80 k-points): from 5 s (bands at 284 k-points) to 10 s (bands at 320 k-points) on 16 vCPUs (Intel Xeon), summing to 27 s.", "BoltzTraP2, band interpolation and Boltzmann transport (9 atoms, 3 bands, 580 irreducible k-points): 6 s on 4 vCPUs (AMD EPYC).", "Together these used 8.2 vCPU-minutes."]}}